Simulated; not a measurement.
{"formula": "NaAlTe2", "space_group": "I-42d", "property": "effective masses", "method": {"name": "r²SCAN+rVV10 without spin–orbit coupling or phonons, as the bare bands' conductivity masses, averaged over each edge's carriers at 300 K", "program": "The DFT code and BoltzTraP2 26.3.1", "known_error": "In our tests against HSE06 with spin–orbit coupling, r²SCAN's mean masses were 8% off for the electrons of 12 semiconductors and 13% off for the holes of nine, which were mostly too light."}, "notes": ["A carrier's mass is the harmonic mean over directions.", "The distance to the next band is the least at one k-point, among the states within 0.1 eV of the edge.", "Spin–orbit coupling on its heavy atoms can change the masses markedly.", "The remaining notes are on the crystal's structure and ground state.", "The gap in r²SCAN+rVV10 is typically 20 to 30% too narrow, by our tests.", "With spin–orbit coupling a gap in r²SCAN+rVV10 is usually too narrow, so it needn't be nearer the real one than the gap without."], "caution": "The crystal's structure or ground state is in some doubt; see the notes after the results.", "structure": {"cell": {"a": 7.171, "c": 10.252}, "sites": [["Na", "4a", 0, 0, 0], ["Al", "4b", 0, 0, 0.5], ["Te", "8d", 0.3041, 0.25, 0.125]], "relaxed_in": "r²SCAN+rVV10", "starting_structure": "a calculated one from the Alexandria database"}, "values": {"electron_mass_mₑ": 0.28, "electron_masses_by_direction_mₑ": {"in the ab plane": 0.28, "along c": 0.3}, "electron_density_of_states_mass_mₑ": 0.28, "effective_density_of_conduction_states_at_300_K_per_cm3": 3.7e+18, "conduction_bottom_at": "Γ", "distance_to_the_next_conduction_band_eV": 0.06, "hole_mass_mₑ": 0.62, "hole_masses_by_direction_mₑ": {"in the ab plane": 0.92, "along c": 0.38}, "hole_density_of_states_mass_mₑ": 0.63, "effective_density_of_valence_states_at_300_K_per_cm3": 1.2e+19, "valence_top_at": "Γ", "distance_to_the_next_valence_band_eV": 0.44}, "ground_state": {"method": "r²SCAN+rVV10", "program": "dft", "energy_above_hull_meV_per_atom": 8, "magnetic_order": "none"}, "notes_on_the_results": {"notes": ["The remaining notes are on the crystal's structure and ground state.", "The crystal lies 8 meV per atom above another structure of this formula, one from the Materials Project in space group I4/mcm."]}, "run_times": {"this_property": ["r²SCAN+rVV10 single point with band energies (8 atoms, 75 k-points, bands at 27 k-points): 25 s on 4 vCPUs (Intel Xeon).", "r²SCAN+rVV10 single point with band energies, 5 runs (8 atoms, 75 k-points): from 11 s (bands at 78 k-points) to 25 s (bands at 225 k-points) on 16 vCPUs, summing to 90 s.", "BoltzTraP2, band interpolation and Boltzmann transport (8 atoms, 5 bands, 439 irreducible k-points): 17 s on 4 vCPUs (AMD EPYC).", "Together these used 27 vCPU-minutes."]}}